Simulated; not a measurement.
{"material": "amorphous Al₁O₁.₀₉N₀.₂₇ on 4H-SiC", "family": "amorphous insulators on GaN and silicon carbide", "design": {"channel": "4H-SiC", "host": "Al", "guest": "Al", "share": 0.4, "nitrogen": 0.2}, "what": "one cell of amorphous Al₁O₁.₀₉N₀.₂₇", "formula": "Al55N15O60", "method": "Quenched from the melt with the learned potential PET-MAD, which also gave the vibrations, and relaxed with its cell in r²SCAN (our DFT code). The gap with vibrations is from one snapshot, so its difference from the gap at rest is noisy. A gap is at Γ. It passes over one filled level for every 20 anions, and up to as many empty ones that are spread over fewer than ten atoms. Our DFT code is version 0.2.0, and VASP is version 6.6.1, in our patched build r10. PET-MAD gives forces in two ways, as the gradient of its energy and by a quicker direct prediction, which needn't agree with it. This cell was quenched with the gradient, and the glasses in the method's own check against measurements with the direct forces. The optical permittivity is from r²SCAN in VASP.", "check_against_measurements": {"summary": "Barriers for holes were compared with 18 photoemission values from three groups, mostly of simple oxides on GaN. A change of insulator within one group's values was 0.63 eV off, against 1.03 eV for predicting no change, but among the metal oxides alone it was hardly better than predicting no change. Barriers for electrons failed the same check (1.6 eV off, no better than no change), and oxynitrides, the interface's own dipole and the other properties are unchecked.", "properties": {"barrier for holes": {"bar": "missed, with an error in a change of 0.63 eV, where 0.5 was allowed and predicting no change gives 1.03", "least_change_taken_as_resolved": "0.65 eV"}}, "failed": {"barrier for electrons": "an error in a change of 1.63 eV, against a bar of 0.50 and 1.60 for predicting no change"}}, "known_limit": "Against 12 measured cases on GaN and SiC, ten of this method's conduction edges were within about 0.8 eV, as often high as low. MgO's was about 3 eV too low, and that of an oxide of Al and Ti 1.5 eV too high. So a change in the barrier for electrons between insulators was no better than predicting none.", "caveats": ["By our own rule, a cell is partly crystallised if its cations' strongest Bragg peak is over half a perfect crystal's. Glassy ones have 0.15 to 0.4 of it, and some lie between.", "The hybrid's gaps of these glasses can miss those of real films by about 2 eV either way. Silica's is 9.9 eV against a measured 8.9 (Afanas'ev and Stesmans, 2000), and MgO's barriers on GaN are 2.3 eV for holes and 0.1 for electrons, against a measured 1.2 and 2.8 (Supardan and colleagues, 2019)."], "quench_ps": 13.8, "partly_crystallised": false, "density_g_cm3": 2.92, "optical_permittivity_zz": 2.96, "gap_ev": {"r2scan": 3.591, "hse06": 4.457, "dielectric_dependent_pbe0": 5.964, "dielectric_dependent_pbe0_with_vibrations": 5.926}, "cations": {"Al": {"anions_around": 4.2, "median_bond_angstrom": 1.813}}, "largest_force_left_ev_angstrom": 0.033, "structure_from_learned_potential": {"lattice_angstrom": [[11.488, 0.0, 0.0], [0.0, 11.488, 0.0], [0.0, 0.0, 11.488]], "sites_fractional": [["Al", 0.5434, 0.7928, 0.1066], ["Al", 0.3723, 0.6148, 0.0292], ["Al", 0.3586, 0.2548, 0.5762], ["O", 0.1257, 0.8652, 0.142], ["O", 0.419, 0.1705, 0.1527], ["Al", 0.5306, 0.0212, 0.9111], ["Al", 0.6929, 0.8399, 0.7824], ["O", 0.4046, 0.3953, 0.5213], ["Al", 0.0126, 0.7738, 0.093], ["Al", 0.5317, 0.3735, 0.4013], ["O", 0.9682, 0.4799, 0.9726], ["Al", 0.5544, 0.2339, 0.0953], ["O", 0.8296, 0.0564, 0.7125], ["O", 0.2801, 0.0231, 0.3012], ["Al", 0.867, 0.4323, 0.2099], ["O", 0.6633, 0.8876, 0.1342], ["Al", 0.6235, 0.5013, 0.0802], ["O", 0.5363, 0.4842, 0.7045], ["N", 0.4273, 0.6313, 0.8809], ["O", 0.9432, 0.9283, 0.5217], ["O", 0.0646, 0.6348, 0.1397], ["N", 0.8453, 0.5649, 0.7907], ["Al", 0.3708, 0.2077, 0.8004], ["Al", 0.4337, 0.8021, 0.5923], ["Al", 0.2355, 0.3797, 0.9817], ["N", 0.0247, 0.729, 0.9383], ["O", 0.1577, 0.9658, 0.7455], ["Al", 0.6751, 0.0812, 0.689], ["O", 0.3764, 0.8889, 0.4745], ["Al", 0.8474, 0.7177, 0.3229], ["N", 0.2443, 0.3447, 0.1309], ["O", 0.6902, 0.2287, 0.7286], ["Al", 0.1047, 0.6321, 0.2848], ["O", 0.8755, 0.8064, 0.1414], ["O", 0.2347, 0.8467, 0.9058], ["O", 0.3747, 0.5551, 0.1705], ["Al", 0.3002, 0.9482, 0.8044], ["O", 0.3731, 0.6582, 0.5642], ["N", 0.0374, 0.0007, 0.3319], ["O", 0.7564, 0.6497, 0.4514], ["O", 0.0888, 0.4761, 0.3118], ["O", 0.9851, 0.3358, 0.1495], ["Al", 0.4099, 0.5129, 0.6165], ["Al", 0.0514, 0.8642, 0.4309], ["O", 0.6032, 0.483, 0.3185], ["O", 0.6205, 0.9752, 0.7909], ["Al", 0.3829, 0.4033, 0.1818], ["Al", 0.2848, 0.6006, 0.828], ["Al", 0.8099, 0.4617, 0.9242], ["Al", 0.3602, 0.6908, 0.2392], ["Al", 0.7389, 0.5016, 0.3937], ["Al", 0.8931, 0.3053, 0.4896], ["Al", 0.4971, 0.8624, 0.3838], ["O", 0.1649, 0.8224, 0.5199], ["O", 0.0015, 0.7322, 0.3541], ["Al", 0.753, 0.1679, 0.002], ["O", 0.2896, 0.495, 0.7141], ["Al", 0.2379, 0.6954, 0.484], ["O", 0.0572, 0.4389, 0.7121], ["O", 0.1711, 0.6783, 0.7515], ["Al", 0.0759, 0.5851, 0.9933], ["O", 0.0185, 0.1821, 0.7293], ["O", 0.1511, 0.5664, 0.5239], ["Al", 0.8901, 0.9232, 0.66], ["Al", 0.058, 0.4597, 0.4605], ["O", 0.4867, 0.7781, 0.2591], ["O", 0.2345, 0.0352, 0.0798], ["N", 0.8481, 0.2801, 0.9126], ["Al", 0.4703, 0.7795, 0.845], ["Al", 0.5709, 0.5734, 0.8242], ["O", 0.8429, 0.5708, 0.2741], ["Al", 0.8566, 0.2136, 0.755], ["Al", 0.7171, 0.7873, 0.502], ["N", 0.8209, 0.3533, 0.3477], ["O", 0.4703, 0.2518, 0.6898], ["N", 0.3757, 0.0662, 0.8811], ["O", 0.9138, 0.1508, 0.4629], ["O", 0.9657, 0.8202, 0.7441], ["Al", 0.1059, 0.8114, 0.8145], ["O", 0.7045, 0.2362, 0.1427], ["Al", 0.1497, 0.0018, 0.2202], ["O", 0.1596, 0.0757, 0.5222], ["Al", 0.8823, 0.0103, 0.394], ["Al", 0.1129, 0.3007, 0.7578], ["N", 0.5956, 0.1466, 0.9718], ["Al", 0.3331, 0.1881, 0.2987], ["Al", 0.901, 0.4736, 0.6735], ["O", 0.7734, 0.4603, 0.088], ["O", 0.8622, 0.3257, 0.6442], ["Al", 0.1227, 0.3441, 0.227], ["O", 0.9208, 0.4908, 0.5197], ["O", 0.5584, 0.9909, 0.3342], ["Al", 0.9802, 0.3274, 0.9913], ["Al", 0.2883, 0.0144, 0.4553], ["O", 0.3451, 0.761, 0.0942], ["Al", 0.6011, 0.3384, 0.6618], ["N", 0.2286, 0.5404, 0.9631], ["Al", 0.0684, 0.1534, 0.4184], ["O", 0.5604, 0.6442, 0.0765], ["O", 0.4011, 0.3337, 0.3134], ["O", 0.7591, 0.8392, 0.6441], ["O", 0.6215, 0.0614, 0.5535], ["Al", 0.7934, 0.8915, 0.0418], ["O", 0.6513, 0.4913, 0.9208], ["O", 0.166, 0.2155, 0.3063], ["Al", 0.6959, 0.9531, 0.2711], ["O", 0.3447, 0.2818, 0.9322], ["O", 0.6397, 0.3893, 0.5223], ["O", 0.1142, 0.3086, 0.9135], ["O", 0.8255, 0.0348, 0.0165], ["N", 0.2428, 0.6858, 0.3314], ["Al", 0.736, 0.2284, 0.2924], ["O", 0.5087, 0.8691, 0.9683], ["O", 0.564, 0.7951, 0.5067], ["N", 0.401, 0.8569, 0.7302], ["Al", 0.5426, 0.1094, 0.4377], ["O", 0.0549, 0.3087, 0.4791], ["O", 0.7789, 0.0793, 0.2952], ["Al", 0.1371, 0.0985, 0.6721], ["O", 0.5164, 0.3871, 0.099], ["Al", 0.3317, 0.146, 0.0248], ["O", 0.7854, 0.8111, 0.9023], ["N", 0.2442, 0.2241, 0.6962], ["Al", 0.2486, 0.8785, 0.0516], ["O", 0.5977, 0.2299, 0.3612], ["N", 0.7794, 0.8622, 0.3713], ["Al", 0.1505, 0.5494, 0.672], ["Al", 0.8962, 0.7099, 0.8411], ["N", 0.3852, 0.1461, 0.4593], ["O", 0.6017, 0.7204, 0.7811]]}, "structure_after_r2scan": {"lattice_angstrom": [[11.881, 0.137, 0.303], [0.137, 10.857, -0.125], [0.303, -0.125, 11.709]], "sites_fractional": [["Al", 0.5544, 0.7995, 0.1011], ["Al", 0.3376, 0.6223, 0.0256], ["Al", 0.3613, 0.2334, 0.578], ["O", 0.1118, 0.8965, 0.1386], ["O", 0.4312, 0.1571, 0.1512], ["Al", 0.5282, 0.0294, 0.9109], ["Al", 0.6903, 0.8279, 0.7856], ["O", 0.4008, 0.3819, 0.5232], ["Al", 0.0017, 0.8039, 0.1031], ["Al", 0.5086, 0.3632, 0.4012], ["O", 0.9598, 0.4955, 0.9736], ["Al", 0.5644, 0.2217, 0.1009], ["O", 0.8265, 0.0588, 0.7129], ["O", 0.2782, 0.0234, 0.3038], ["Al", 0.8558, 0.4386, 0.2049], ["O", 0.6668, 0.8953, 0.1292], ["Al", 0.6208, 0.4957, 0.068], ["O", 0.5243, 0.4784, 0.7079], ["N", 0.4149, 0.6299, 0.8873], ["O", 0.9485, 0.9203, 0.5309], ["O", 0.0679, 0.659, 0.1417], ["N", 0.848, 0.5728, 0.7924], ["Al", 0.3675, 0.2118, 0.8011], ["Al", 0.4397, 0.7971, 0.5925], ["Al", 0.2274, 0.3859, 0.9776], ["N", 0.0124, 0.7527, 0.9475], ["O", 0.1621, 0.9661, 0.7483], ["Al", 0.6776, 0.0819, 0.6925], ["O", 0.3889, 0.8677, 0.4655], ["Al", 0.8654, 0.6871, 0.3615], ["N", 0.2477, 0.3265, 0.1191], ["O", 0.6896, 0.2384, 0.7304], ["Al", 0.1119, 0.6347, 0.2787], ["O", 0.8683, 0.8557, 0.1469], ["O", 0.2275, 0.8536, 0.9111], ["O", 0.3677, 0.5537, 0.1543], ["Al", 0.2985, 0.9527, 0.8099], ["O", 0.3756, 0.6513, 0.5603], ["N", 0.0391, 0.9895, 0.344], ["O", 0.7553, 0.6221, 0.4622], ["O", 0.1028, 0.4716, 0.3044], ["O", 0.9812, 0.3422, 0.1401], ["Al", 0.4067, 0.5053, 0.6204], ["Al", 0.0586, 0.8602, 0.4376], ["O", 0.5767, 0.4885, 0.3406], ["O", 0.617, 0.9721, 0.7884], ["Al", 0.3792, 0.3944, 0.1769], ["Al", 0.2774, 0.6113, 0.8273], ["Al", 0.8074, 0.4677, 0.9176], ["Al", 0.3578, 0.6995, 0.2286], ["Al", 0.699, 0.4765, 0.4185], ["Al", 0.8964, 0.3171, 0.4843], ["Al", 0.5137, 0.8398, 0.3797], ["O", 0.1871, 0.8456, 0.5053], ["O", 0.014, 0.7142, 0.3802], ["Al", 0.7556, 0.1786, 0.9904], ["O", 0.2866, 0.496, 0.716], ["Al", 0.2547, 0.698, 0.4749], ["O", 0.0605, 0.4446, 0.7109], ["O", 0.1675, 0.6884, 0.7537], ["Al", 0.0629, 0.6025, 0.9985], ["O", 0.0203, 0.1856, 0.7244], ["O", 0.1656, 0.569, 0.523], ["Al", 0.8873, 0.9169, 0.6639], ["Al", 0.0717, 0.4672, 0.4543], ["O", 0.4846, 0.7776, 0.2461], ["O", 0.2361, 0.056, 0.0889], ["N", 0.8509, 0.2911, 0.9036], ["Al", 0.4679, 0.7818, 0.849], ["Al", 0.5567, 0.5614, 0.8334], ["O", 0.8735, 0.5861, 0.2501], ["Al", 0.858, 0.2204, 0.7483], ["Al", 0.7184, 0.7764, 0.5109], ["N", 0.8085, 0.3591, 0.3484], ["O", 0.4685, 0.2369, 0.686], ["N", 0.375, 0.0729, 0.8895], ["O", 0.9099, 0.1529, 0.4666], ["O", 0.9678, 0.8257, 0.7497], ["Al", 0.0999, 0.8264, 0.8232], ["O", 0.7079, 0.2267, 0.1446], ["Al", 0.1437, 0.0313, 0.2287], ["O", 0.164, 0.0861, 0.5174], ["Al", 0.8868, 0.0022, 0.4021], ["Al", 0.1146, 0.3026, 0.7605], ["N", 0.6058, 0.1516, 0.9662], ["Al", 0.3702, 0.1572, 0.3019], ["Al", 0.911, 0.4838, 0.6721], ["O", 0.7653, 0.4617, 0.0853], ["O", 0.8629, 0.3346, 0.6382], ["Al", 0.1149, 0.3342, 0.2119], ["O", 0.941, 0.5057, 0.5226], ["O", 0.5882, 0.9672, 0.3406], ["Al", 0.975, 0.3347, 0.9858], ["Al", 0.28, 0.9865, 0.4534], ["O", 0.3248, 0.7714, 0.0959], ["Al", 0.5931, 0.3311, 0.6621], ["N", 0.2109, 0.5527, 0.9613], ["Al", 0.0606, 0.1481, 0.4196], ["O", 0.5743, 0.647, 0.0676], ["O", 0.3889, 0.324, 0.3104], ["O", 0.7623, 0.8265, 0.6492], ["O", 0.6344, 0.0629, 0.5571], ["Al", 0.7911, 0.9069, 0.0313], ["O", 0.6493, 0.4774, 0.9131], ["O", 0.1188, 0.193, 0.2785], ["Al", 0.7329, 0.9238, 0.264], ["O", 0.3488, 0.3081, 0.9217], ["O", 0.6268, 0.3797, 0.523], ["O", 0.1118, 0.3106, 0.9136], ["O", 0.8371, 0.0467, 0.9919], ["N", 0.245, 0.6862, 0.3257], ["Al", 0.7343, 0.2203, 0.2921], ["O", 0.5084, 0.8733, 0.9706], ["O", 0.571, 0.7806, 0.5091], ["N", 0.4002, 0.8534, 0.7321], ["Al", 0.5569, 0.0904, 0.4418], ["O", 0.0543, 0.31, 0.4702], ["O", 0.7907, 0.0687, 0.3002], ["Al", 0.1385, 0.0962, 0.6659], ["O", 0.5199, 0.3806, 0.1089], ["Al", 0.3265, 0.1705, 0.0366], ["O", 0.7774, 0.8134, 0.9024], ["N", 0.2468, 0.2184, 0.6992], ["Al", 0.2369, 0.8963, 0.0542], ["O", 0.5908, 0.2199, 0.3556], ["N", 0.7952, 0.8436, 0.3854], ["Al", 0.1557, 0.5549, 0.669], ["Al", 0.8983, 0.7187, 0.8483], ["N", 0.3981, 0.1206, 0.4599], ["O", 0.5957, 0.7106, 0.7879]]}, "run_times": ["r²SCAN and HSE06 on the channel's crystal in our DFT code (8 atoms): 8 s on 16 vCPUs (Intel Xeon).", "melt and quench of the insulator on the channel with PET-MAD, 10 runs (297 atoms): 1,316 to 2,734 s each on 16 vCPUs (AMD EPYC).", "r²SCAN relaxation of the stack in our DFT code, 10 runs (393 atoms): 137 to 563 s each on 16 vCPUs (AMD EPYC, Intel Xeon).", "melt, quench and vibrations of the glass with PET-MAD, on its energy's gradient, 6 runs (130 atoms): 3,386 to 4,934 s each on 4 vCPUs (Intel Xeon).", "r²SCAN relaxation of the glass in our DFT code, 6 runs (130 atoms): 61 to 313 s each on 16 vCPUs (AMD EPYC, Intel Xeon).", "levels of the glass in our DFT code, once with HSE06 and twice with dielectric-dependent PBE0, 6 runs (130 atoms): 132 to 241 s each on 16 vCPUs (AMD EPYC)."]}